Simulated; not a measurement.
{"formula": "Nb4MnRu3", "space_group": "P4/mmm", "property": "a calculation that gave no result", "of": {"calculation": "magnetocrystalline anisotropy", "settings": {"functional": "r2SCAN", "self-consistent": false}}, "method": {"name": "magnetocrystalline anisotropy, for the crystal as relaxed in r²SCAN", "program": "dft"}, "notes": ["The remaining notes are on the crystal's structure and ground state.", "r²SCAN can give a metal moments that are too large, or that the real one lacks, and can choose the wrong order."], "caution": "The crystal's structure or ground state is in some doubt; see the notes after the results.", "structure": {"cell": {"a": 3.067, "c": 13.104}, "sites": [["Nb", "2g", 0, 0, 0.1156], ["Nb", "2g", 0, 0, 0.3714], ["Mn", "1c", 0.5, 0.5, 0], ["Ru", "1d", 0.5, 0.5, 0.5], ["Ru", "2h", 0.5, 0.5, 0.238]], "relaxed_in": "r²SCAN", "starting_structure": "a calculated one from the Alexandria database"}, "ground_state": {"method": "r²SCAN", "program": "dft", "energy_above_hull_meV_per_atom": 105, "magnetic_order": "antiferromagnetic"}, "notes_on_the_results": {"notes": ["The anisotropy is not settled, since the spins' response to spin–orbit coupling could not be solved.", "The remaining notes are on the crystal's structure and ground state.", "The ground state leaves out spin–orbit coupling, which is strong on Ru, and can change or remove the moments, and with them the order and any gap."]}, "run_times": {"this_calculation": ["r²SCAN single point with force-theorem magnetic anisotropy, stopped by an error (16 atoms, 162 k-points, spin-polarised): 57 s on 16 vCPUs (AMD EPYC)."]}}